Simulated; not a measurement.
{"formula": "ErNiSn", "space_group": "Pnma", "property": "electric field gradients and quadrupole couplings", "method": {"name": "r²SCAN", "program": "our DFT code", "known_error": "In our tests on 74 crystals, 83 quadrupole couplings of various elements lay typically 10% from the measured ones, and within 25% four times in five, though small ones can be far off."}, "notes": ["The gradients are for atoms at rest. Vzz is the tensor's principal value of largest size. A coupling is the size of eQVzz/h, for the isotope's tabulated quadrupole moment Q (Stone, IAEA, INDC(NDS)-0833, 2021).", "Spin–orbit coupling is left out, which can move the gradients at and beside Sn. In our tests it moved some heavy elements' by next to nothing, and Bi's in Bi₂Se₃ by over half.", "The gradient at Ni is less sure than the known error says. In our repeats of gradients over 0.3 × 10²¹ V/m² that passed our other checks, our DFT code's and VASP's sizes differed by over a quarter at 17 of 48 sites of Ni and 12 of 44 of Ir, against 4% of all others.", "In our tests on five metals of lanthanides with 4f in the core, each relaxed in both codes, our DFT code's and VASP's gradients at atoms other than the lanthanide and Pt differed by up to a quarter, and small ones and their asymmetries by more.", "Any hyperfine field from the 4f moments of Er is left out.", "The remaining notes are on the crystal's structure and ground state.", "Er is calculated as trivalent, with its 4f electrons held in the core, so their moment and levels are left out. Its PAW file is pslibrary's, regenerated with an added f projector that was set by agreement with VASP.", "The ground state's values with spin–orbit coupling are our DFT code's without it, plus the changes that VASP finds in r²SCAN, since our DFT code can't add it with our PAW files that hold 4f electrons in the core."], "caution": "Some of these results are doubtful; see the notes after them.", "structure": {"cell": {"a": 7.029, "b": 4.426, "c": 7.588}, "sites": [["Er", "4c", -0.0134, 0.25, 0.2032], ["Ni", "4c", 0.2011, 0.25, 0.5842], ["Sn", "4c", 0.3092, 0.25, 0.9129]], "relaxed_in": "r²SCAN", "starting_structure": "a measured one from the Crystallography Open Database"}, "values": {"sites": {"Er": {"Vzz_1e21_V_per_m2": null}, "Ni": {"Vzz_1e21_V_per_m2": 2.11, "asymmetry": 0.89, "Vzz_axis": "towards a neighbouring Sn", "isotope": "61Ni", "quadrupole_coupling_size_MHz": 8.26, "highest_NQR_line_MHz": 4.64}, "Sn": {"Vzz_1e21_V_per_m2": 10.6, "asymmetry": 0.08}}}, "ground_state": {"method": "r²SCAN", "program": "our DFT code", "energy_above_hull_meV_per_atom": 0, "magnetic_order_without_4f_moments": "none"}, "notes_on_the_results": {"notes": ["In 10²¹ V/m², Vzz comes out as −3.95 (asymmetry 0.56) at Er. That isn't given as a value, since the 4f electrons are frozen as a round shell, which leaves out their own gradient.", "By Löwdin's projections, Ni's d orbitals hold 8.91 electrons, and dxy + dx²−y² − (dxz + dyz)/2 − dz² is −0.02, with z along the axis of Vzz. These counts move charge from anions to cations, so they compare only between sites with like neighbours, and to about 0.03 electron. A positive imbalance makes Vzz more positive, but uneven p orbitals, which aren't counted, often outweigh it.", "At Sn, a coarser mesh of k-points may change the gradient by up to a quarter, or by 0.04 × 10²¹ V/m² where it is small.", "Where the asymmetry is near 1, Vzz's sign and axis say little.", "The remaining notes are on the crystal's structure and ground state.", "Learned potentials relaxed some other structures of this formula and put them higher, and DFT didn't calculate them, so one may still be lower."]}, "run_times": {"this_property": ["Our DFT code, r²SCAN single point with electric field gradients, 2 runs (12 atoms): 16 s (400 k-points) and 23 s (792 k-points) on 16 vCPUs (AMD EPYC).", "Our DFT code, r²SCAN single point (12 atoms, 400 k-points): 18 s on 16 vCPUs (AMD EPYC).", "Together these used 15 vCPU-minutes."]}}